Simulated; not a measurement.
{"formula": "ZnPtF6", "space_group": "R-3", "property": "point defect", "of": {"defect": "Al on Zn's site"}, "method": {"name": "r²SCAN supercell at one k-point, searched from several starting structures in PBEsol, corrected for its size, and set against HSE06's band edges", "program": "VASP 6.6.1, with our DFT code for the band edges and the permittivity, and pydefect 0.10.1 for the correction", "known_error": "Twenty donors' levels were 0.15 eV from measured ones on average, but the seven deeper than 0.1 eV were 0.4 off and the worst 1.4; formation energies were 0.5 eV off for Schottky and Frenkel pairs, nearly all in halides, and a like calculation of neutral oxygen vacancies was 0.8 eV off."}, "notes": ["Charges from +1 to −3 were calculated, in a supercell of 64 atoms whose images lie 9.9 Å apart. There, at one k-point, VASP relaxed 13 defect structures with PBEsol, and then, with r²SCAN, the best at each charge that the defect held. A relaxation stops, often at its first step in the second functional, once it is predicted to gain under 4 meV more in the first or 8 meV in the second, and that gain is counted. One that runs out of steps may have up to 50 meV left. The size correction (after Kumagai and Oba) uses a static permittivity of 5.3 to 6.1 by axis.", "The band edges are HSE06's, by our DFT code, 4.4 eV apart. Aligned by the mean electrostatic potential, HSE06's valence-band top lies 1.16 eV below r²SCAN's, and its conduction-band bottom 0.57 eV above r²SCAN's, whose gap is 2.62 eV with the supercell's settings. These values leave out spin–orbit coupling, which narrows the ground state's gap by 0.11 eV. Unless it is said below, a deep level stays put while those edges move, so its depth changes by that edge's shift.", "Each charge's spin was chosen in PBEsol, at a k-point that splits degenerate levels, so a higher one may be the true one. Only the nearest neighbours are listed, so longer bonds may be left out.", "The remaining notes are on the crystal's structure and ground state.", "In our tests on compounds of Rh, Ir, Pd, Pt or Au with oxygen or a halogen, the gap in r²SCAN was typically 30 to 50% narrower than HSE06's, which may itself be too wide.", "With spin–orbit coupling a gap in r²SCAN is usually too narrow, so it needn't be nearer the real one than the gap without."], "caution": "Some of these results are doubtful; see the notes after them.", "structure": {"cell": {"a": 4.971, "c": 13.79}, "sites": [["Zn", "3a", 0, 0, 0], ["Pt", "3b", 0, 0, 0.5], ["F", "18f", 0.0084, 0.3556, 0.2488]], "relaxed_in": "r²SCAN", "starting_structure": "a measured one from the Crystallography Open Database"}, "values": {"stable_charges": null, "transition_levels": null, "formation_energy_with_fermi_level_at_valence_band_top_eV": null, "formation_energy_with_fermi_level_in_mid_gap_eV": null}, "ground_state": {"method": "r²SCAN", "program": "our DFT code", "energy_above_hull_meV_per_atom": 0, "magnetic_order": "none"}, "notes_on_the_results": {"notes": ["The defect's levels aren't settled, since at a charge of −2 and −3 a run didn't finish or didn't settle.", "The study goes on without counting those runs of the defect, so none of the numbers below is settled. As the Fermi level rises through the gap, the defect's charge goes from +1 to 0, then −1. (+1/0) lies 2.32 eV above the valence-band top and 2.04 eV below the conduction-band bottom: its electron traps itself on a single Pt (one with 6 F neighbours). That comes from the closed shell's own orbital, counted from the band edge, which avoids the self-interaction that spreads such a carrier. This level moves with that edge, so HSE06's shift is no part of its depth. (0/−1) isn't settled: it comes out 3.92 eV above the valence-band top and 0.44 eV below the conduction-band bottom, but would move towards the trapped electron's level by as much as that one is too deep. The crossing (+1/−1) doesn't depend on that, and lies 3.12 eV above the valence-band top. A missing state could only deepen the donor level.", "At a charge of +1, it has 6 F at 1.83 Å, where Zn had 6 F at 2.02 Å. At a charge of −1, with two unpaired electrons and 74% of the atoms' spin on two Pt, it has 6 F at 1.72 to 1.89 Å, where Zn had 6 F at 2.02 Å. At a charge of 0 the defect has the trapped electron. 61% of its orbital is on one Pt, with 24% in all on two F nearby. The Pt's 6 bonds to F, of 1.94 to 2.00 Å, lengthen by between 0.02 and 0.23 Å.", "Formation energy, not settled: 0.47 eV with the Fermi level in mid-gap (−1.71 eV at the valence-band top and 0.17 eV at the conduction-band bottom), under the conditions of growth that favour the defect most, with chemical potentials, counted from the elements at 0 K, of −10.08 eV for Al and −4.85 eV for Zn, in equilibrium with elemental Pt, solid PtF₄ from the Materials Project and solid AlF₃ from the Materials Project. Where the energy is below zero, the defect would form until it had moved the Fermi level.", "At a charge of 0 the defect can capture a hole from the valence-band top, which frees 2.32 eV. Its luminescence isn't settled, since its levels aren't, so these numbers are only for information. The atoms then move, by 2.3 amu^½ Å in mass-weighted distance, and give 1.07 eV to phonons, so the emission peaks at 1.25 eV. Of that relaxation, 0.25 eV is the correction for the cell's size, mostly for the ions' polarisation beyond it. The motion and its forces are only those within the cell. By the forces that set off that motion, the phonons' mean energy is 53 meV, and so the Huang–Rhys factor is 20. That makes the band 0.56 eV wide at half its height in the cold, and 0.64 eV at 300 K. The two states' parabolas cross 0.37 eV up, which is the classical barrier to capture without light. Any error in HSE06's gap passes into these energies.", "At a charge of −2 and −3 at least one starting structure didn't settle, or rearranged the whole cell, and is left out."]}, "run_times": {"this_property": ["Our DFT code, r²SCAN single point (8 atoms, 98 k-points): 3 s on 4 vCPUs (Intel Xeon).", "Our DFT code, HSE06 single point with band energies (8 atoms, 98 k-points, bands at 1 k-point): 16 s on 16 vCPUs (Intel Xeon).", "Our DFT code, r²SCAN single point with band energies (8 atoms, 6×6×6 k-mesh, bands at 4 k-points): 5 s on 4 vCPUs (Intel Xeon).", "Our DFT code, r²SCAN DFPT Γ-point phonons, permittivity and Born charges with their ground state (8 atoms, 196 k-points): 1.9 min on 16 vCPUs (Intel Xeon).", "pydefect, finite-size charge corrections, 16 runs: 2 s each on 4 vCPUs (AMD EPYC), summing to 32 s.", "Its runs, timed or not, include those on the perfect crystal, and any on an element, but not those behind its hull of competing phases."]}}